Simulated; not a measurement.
{"formula": "Co0.5Cr0.5Si", "space_group": "P2_13", "property": "random alloy", "of": {"alloy": "Co1-xCrxSi", "x": 0.5}, "method": {"name": "r²SCAN on a special quasirandom cell of 64 atoms, at 0 K and without the entropy of mixing", "program": "The DFT code, and icet 4.0 for the arrangement", "known_error": "We have no test on such alloys, and in our tests on eight alloys of two metals, the mixing energy missed the measured or fitted one by 17 meV per atom on average, and by 48 in Cu–Au."}, "notes": ["In our tests on metals, r²SCAN made strong magnets' moments 14% too large on average, and gave moments to many that have no magnetic order, which can also shift a mixing energy.", "r²SCAN puts the magnetic metals Cr, Fe and Co too low in energy beside many of their compounds, so one that has been made can seem unstable, most of all where that element is among its competing phases. In our tests, the formation energies of CoSb, Co₂P, Zr₂Co, HfCo₂, FeGe, FeSi and Cr₃Si lay about 0.1 to 0.2 eV per atom above measured ones, but those of Pt's alloys with Cr or Fe (CrPt₃, FePt, FePt₃ and Fe₃Pt) lay about as far below."], "structure": {"cell": {"a": 4.508}, "sites": [[{"Co": 0.5, "Cr": 0.5}, "4a", 0.1109, 0.1109, 0.1109], ["Si", "4a", 0.4055, 0.4055, 0.4055]], "relaxed_in": "r²SCAN", "starting_structure": "one between the relaxed CoSi and CrSi, both begun in the structure of CoSi, which is a measured one from the Crystallography Open Database"}, "values": {"mixing_energy_meV_per_atom": 40.3, "interaction_parameter_eV_per_shared_site": 0.323, "formation_energy_eV_per_atom": -0.283, "net_spin_moment_μB_per_atom": 0.26, "mean_sizes_of_spin_moments_in_atomic_spheres_μB": {"Cr": 1.29, "Co": 0.49}, "density_g_per_cm3": 6.06, "volume_Å3_per_atom": 11.45, "volume_above_vegards_law_percent": 0.4}, "ground_state": {"method": "r²SCAN", "program": "dft", "energy_above_hull_meV_per_atom": 80}, "notes_on_the_results": {"notes": ["Among measured and predicted phases the hull is of CrSi2 (I4/mmm), CrCoSi (Pnma) and CoSi (P2_13), and lies 40 meV per atom below the end members in this structure, from which the mixing energy is taken.", "The mixing energy takes the end members on the cell's own k-points, and would be 40.3 meV per atom with them on their usual meshes. In our tests on small cells of metals, the k-points left errors of up to 4 meV per atom in the mixing energy.", "The cell's spins were started in the ferrimagnetic order that was found for CrSi. No other start was tried, so a lower state may exist, and a real alloy's spins may be disordered. The mixing energy is taken from each end member's own lowest state, which for CoSi has no moments.", "Of its spins, 3 of the 15 on Cr and 1 of the 13 on Co ended against the net moment, and 3 of the 15 on Cr had turned over.", "The structure is the supercell's average, in CoSi's symmetry, and the atoms lie up to 0.20 Å from its sites. A learned potential took the relaxation's first steps, and DFT finished it.", "The formation energy is relative to antiferromagnetic bcc Cr, ferromagnetic fcc Co (lower in r²SCAN than its usual form) and diamond Si.", "The CrSi₂ on the hull lies 21 meV per atom below a measured form, which is in space group P6_422 (COD 1532201).", "Another structure of this formula, one from the Materials Project in space group P2_1, lies 11 meV per atom above the crystal."]}, "run_times": {"this_property": ["The learned potential PET-OMat, first guess at the structure, which DFT may not use, 2 runs (8 atoms): 9 to 12 s each on 4 vCPUs (AMD EPYC).", "r²SCAN single point, 6 runs (8 atoms): from 7 s (432 k-points, light settings) to 33 s (432 k-points, spin-polarised, light settings) on 4 vCPUs (Intel Xeon), summing to 1.8 min.", "r²SCAN single point, 4 runs (16 atoms, spin-polarised, light settings): from 9 s (6×6×6 k-mesh) to 13 s (216 k-points) on 16 vCPUs (Intel Xeon), summing to 45 s.", "r²SCAN relaxation (8 atoms, 432 k-points, 8 steps): 22 s on 4 vCPUs (Intel Xeon).", "r²SCAN single point with band energies, 2 runs (8 atoms, 9×9×9 k-mesh): 11 s (bands at 9 k-points) and 15 s (bands at 162 k-points) on 4 vCPUs (Intel Xeon).", "r²SCAN single point with band energies (8 atoms, 9×9×9 k-mesh, bands at 508 k-points): 16 s on 16 vCPUs (Intel Xeon).", "r²SCAN single point, 9 runs (8 atoms): from 8 s (432 k-points, light settings) to 28 s (1,024 k-points, spin-polarised) on 4 vCPUs (Intel Xeon), summing to 2.5 min.", "r²SCAN single point, 18 runs: from 10 s (16 atoms, 6×6×6 k-mesh, spin-polarised, light settings) to 11 min (64 atoms, 150 k-points, spin-polarised) on 16 vCPUs (Intel Xeon), summing to 18 min.", "r²SCAN relaxation, 9 runs (spin-polarised): from 7 s (8 atoms, 432 k-points, 5 steps) to 9.2 min (64 atoms, 4×4×4 k-mesh, 3 steps) on 16 vCPUs (Intel Xeon), summing to 13 min.", "r²SCAN single point with band energies (8 atoms, 1,024 k-points, bands at 342 k-points, spin-polarised): 33 s on 16 vCPUs (Intel Xeon).", "The learned potential PET-OMat, relaxations of the shaken end members, with the choice of their supercell (64 atoms): 22 s on 4 vCPUs (AMD EPYC).", "icet and the learned potential PET-OMat, search for a special quasirandom structure, and its relaxation to start DFT from (64 atoms): 25 s on 4 vCPUs (AMD EPYC).", "r²SCAN relaxation, unconverged, 3 runs (64 atoms, 4×4×4 k-mesh, spin-polarised, 6 steps): 18 to 71 min each on 16 vCPUs (Intel Xeon), summing to 1.9 h.", "Together these used 39 vCPU-hours.", "Its runs, timed or not, include those on its pure end members."]}}